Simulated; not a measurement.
{"formula": "C20H20N2O8", "space_group": "P-1", "property": "orbital make-up of the electronic states", "method": {"name": "r²SCAN+rVV10, with Löwdin's projections of the states", "program": "our DFT code", "known_error": "In our tests on 61 crystals, our DFT code and VASP agreed within 0.05 eV on a centre and 1 point on a share nine times in ten, but another choice of orbitals often changes a share by 10 to 60% of itself, and typically moves a centre by 0.1 eV, or by 0.3 for an early metal's d and 0.7 for a metal's p."}, "notes": ["Our DFT code projects the states on free atoms' orbitals, made orthogonal by Löwdin's method, and our own script averages over energy, so counts and shares are approximate.", "A shell's centre is the mean energy of the middle 80% of its filled states, over all its element's atoms, and its marks are the means around their 10% and 90% points. Its count includes its share of the bonds, so a formally empty shell has one too.", "Energies are from the valence-band top, and states are counted down to −12 eV. A shell may have gaps between its marks, so its centre is a mean and needn't be a level. Weight in a distant band can pull a mark far out, and the centre too.", "The shares of the highest filled and the lowest empty state are means over any states that are degenerate with them. Those within 0.3 eV can differ, since a flatter band nearby can outweigh that state.", "The rest of the states lies in shells that aren't named, such as most elements' outer s, or in no orbital, as between the atoms.", "The remaining notes are on the crystal's structure and ground state.", "In a crystal of molecules, the gap in r²SCAN+rVV10 was typically 35 to 45% narrower than by G₀W₀ in our tests."], "caution": "Some of these results are doubtful; see the notes after them.", "structure": {"cell": {"a": 5.791, "b": 8.864, "c": 9.453, "alpha": 82.89, "beta": 73.85, "gamma": 78.42}, "sites": [["C", "2i", -0.0133, 0.0699, 0.4437], ["C", "2i", 0.0509, 0.3599, 0.1631], ["C", "2i", 0.1805, 0.1344, 0.891], ["C", "2i", 0.2321, 0.8136, 0.4939], ["C", "2i", 0.2443, 0.7358, 0.3714], ["C", "2i", 0.2879, 0.268, 0.0857], ["C", "2i", 0.3392, 0.1758, 0.9747], ["C", "2i", 0.3655, 0.3216, 0.5081], ["C", "2i", 0.4319, 0.7828, 0.5547], ["C", "2i", 0.451, 0.6321, 0.3134], ["H", "2i", -0.03, 0.0323, 0.3418], ["H", "2i", 0.0999, 0.7364, -0.0128], ["H", "2i", 0.0964, 0.7577, 0.3183], ["H", "2i", 0.1516, 0.1211, 0.4176], ["H", "2i", 0.1945, 0.4711, 0.6733], ["H", "2i", 0.2076, 0.3538, 0.4637], ["H", "2i", 0.4268, 0.8407, 0.6502], ["H", "2i", 0.4395, 0.2808, 0.1273], ["H", "2i", 0.4716, 0.8778, 0.066], ["H", "2i", 0.4722, 0.5663, 0.2203], ["O", "2i", 0.055, 0.8114, 0.0728], ["O", "2i", 0.0591, 0.4325, 0.268], ["O", "2i", 0.1433, 0.6366, 0.8749], ["O", "2i", 0.2741, 0.0521, 0.7877], ["N", "2i", 0.3596, 0.3931, 0.6262]], "relaxed_in": "r²SCAN+rVV10", "starting_structure": "a measured one from the Crystallography Open Database"}, "values": {"filled_shells": {"C 2p": {"electrons_per_atom": 2.7, "centre_eV": -4.68, "lower_mark_eV": -9.5, "upper_mark_eV": -1.0}, "H 1s": {"electrons_per_atom": 0.6, "centre_eV": -5.61, "lower_mark_eV": -9.8, "upper_mark_eV": -2.5}, "O 2p": {"electrons_per_atom": 4.7, "centre_eV": -2.67, "lower_mark_eV": -7.2, "upper_mark_eV": -0.1}, "N 2p": {"electrons_per_atom": 3.5, "centre_eV": -6.09, "lower_mark_eV": -10.6, "upper_mark_eV": -1.6}}, "shares_within_0.3_eV_of_the_valence_band_top_percent": {"O 2p": 86, "C 2p": 9, "H 1s": 2, "the rest": 3}, "shares_within_0.3_eV_of_the_conduction_band_bottom_percent": {"C 2p": 70, "O 2p": 21, "N 2p": 5, "H 1s": 1, "the rest": 4}, "shares_of_the_highest_filled_state_percent": {"O 2p": 91, "C 2p": 6, "H 1s": 1, "the rest": 2}, "shares_of_the_lowest_empty_state_percent": {"C 2p": 69, "O 2p": 20, "N 2p": 6, "H 1s": 1, "the rest": 4}}, "ground_state": {"method": "r²SCAN+rVV10", "program": "our DFT code", "energy_above_hull_meV_per_atom": 203, "magnetic_order": "none"}, "notes_on_the_results": {"notes": ["What a shell has below the lowest energy that is counted, as in the 2s bands of N, O and F, is left out, so its count can be short. That limit may run through a band here, so the marks and centres of N 2p may depend on it.", "The remaining notes are on the crystal's structure and ground state.", "Its volume ends 7% smaller and its cell's b ends 6% shorter than in the measured structure from which it began. The calculation leaves out thermal and zero-point expansion."]}, "run_times": {"this_property": ["Our DFT code, r²SCAN+rVV10 single point with density of states (50 atoms, 45 k-points, 420-point k-mesh for the density of states): 90 s on 16 vCPUs (AMD EPYC)."]}}